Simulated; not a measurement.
{"formula": "Ca2IrAgC", "space_group": "P4/mmm", "property": "orbital make-up of the electronic states", "method": {"name": "r²SCAN, with Löwdin's projections of the states", "program": "our DFT code", "known_error": "In our tests on 61 crystals, our DFT code and VASP agreed within 0.05 eV on a centre and 1 point on a share nine times in ten, but another choice of orbitals often changes a share by 10 to 60% of itself, and typically moves a centre by 0.1 eV, or by 0.3 for an early metal's d and 0.7 for a metal's p."}, "notes": ["Our DFT code projects the states on free atoms' orbitals, made orthogonal by Löwdin's method, and our own script averages over energy, so counts and shares are approximate.", "A shell's centre is the mean energy of the middle 80% of its filled states, over all its element's atoms, and its marks are the means around their 10% and 90% points. Its count includes its share of the bonds, so a formally empty shell has one too.", "Energies are from the Fermi level, and states are counted down to −12 eV, or −17 for C 2p. A shell may have gaps between its marks, so its centre is a mean and needn't be a level. Weight in a distant band can pull a mark far out, and the centre too.", "Densities of states are of both spins, and are converged to about 5%, except beside narrow peaks and in dips. Those at the Fermi level are averaged over about 0.1 eV, so beside a steep edge they take in its tail.", "The rest of the states lies in shells that aren't named, such as most elements' outer s, or in no orbital, as between the atoms. Most metals' empty p shells aren't projected on, so their neighbours' counts and shares take in part of that weight.", "The empty d shell of Ca is projected on for the shares, and not for the counts.", "The d shell of Ca is wide enough to take in part of the neighbours' states, so its weight at the Fermi level can be too high.", "These states are calculated without spin–orbit coupling, which would split Ir 5d."], "structure": {"cell": {"a": 5.138, "c": 3.822}, "sites": [["Ca", "2e", 0, 0.5, 0.5], ["Ir", "1a", 0, 0, 0], ["Ag", "1c", 0.5, 0.5, 0], ["C", "1b", 0, 0, 0.5]], "relaxed_in": "r²SCAN", "starting_structure": "a calculated one from the Alexandria database"}, "values": {"filled_shells": {"Ir 5d": {"electrons_per_atom": 7.9, "centre_eV": -2.68, "lower_mark_eV": -5.2, "upper_mark_eV": -1.2}, "Ag 4d": {"electrons_per_atom": 9.9, "centre_eV": -4.73, "lower_mark_eV": -4.9, "upper_mark_eV": -4.5}, "C 2p": {"electrons_per_atom": 3.6, "centre_eV": -3.46, "lower_mark_eV": -5.9, "upper_mark_eV": -0.9}}, "states_at_the_fermi_level_per_eV_per_atom": 0.32, "mean_states_per_eV_per_atom_in_ranges_from_the_fermi_level": {"−1.5 to 0 eV": 0.41, "−0.3 to 0 eV": 0.31, "0 to 0.3 eV": 0.37, "0 to 1.5 eV": 0.32}, "shares_at_the_fermi_level_percent": {"Ca 3d": 35, "Ir 5d": 20, "C 2p": 14, "Ag 4d": 1, "the rest": 30}, "states_at_the_fermi_level_per_eV_per_atom_of_its_element": {"Ca 3d": 0.28, "Ir 5d": 0.32, "Ag 4d": 0.018, "C 2p": 0.22}}, "ground_state": {"method": "r²SCAN", "program": "our DFT code", "energy_above_hull_meV_per_atom": 24, "magnetic_order": "none"}, "notes_on_the_results": {"notes": ["Within 1.5 eV of the Fermi level the density of states, per eV and atom and averaged over about 0.1 eV, is highest (0.58) at −1.25 eV. Within 1.5 eV of the Fermi level it is lowest (0.21) at +1.25 eV."]}, "run_times": {"this_property": ["Our DFT code, r²SCAN single point with density of states, 2 runs (5 atoms, 441 k-points, 2,873-point k-mesh for the density of states): 22 to 24 s each on 4 vCPUs (AMD EPYC).", "Of these, the runs added for the analysis of the shells (methods run: r²SCAN) used 88 vCPU-seconds.", "Of these, the runs added for the analysis of the Fermi level (methods run: r²SCAN) used 96 vCPU-seconds.", "A calculation may also rest on runs that weren't added for it."]}}